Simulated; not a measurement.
{"formula": "LaMoN3", "space_group": "P2_1/m", "property": "band gap under pressure", "method": {"name": "r²SCAN, from cells of slightly less and more volume with the shape and atoms relaxed, at 0 K", "program": "dft", "known_error": "In our tests of r²SCAN on nine mostly stiff crystals without moments, the gap's dE/d ln V was on average 1.0 eV from the measured one and its dE/dP 7 meV per GPa, though a soft crystal's error per GPa can be many times that."}, "notes": ["The remaining notes are on the crystal's structure and ground state.", "The gap in r²SCAN is typically 20 to 30% too narrow, by our tests."], "caution": "Some of these results are doubtful; see the notes after them.", "structure": {"cell": {"a": 5.816, "b": 3.893, "c": 7.88, "beta": 109.04}, "sites": [["La", "2e", 0.2452, 0.25, 0.191], ["Mo", "2e", 0.1437, 0.25, 0.6679], ["N", "2e", 0.0403, 0.25, 0.865], ["N", "2e", 0.4653, 0.25, 0.734], ["N", "2e", 0.9753, 0.25, 0.3901]], "relaxed_in": "r²SCAN", "starting_structure": "a calculated one from the Materials Project"}, "values": {"gap_slope_with_pressure_meV_per_GPa": null, "gap_slope_with_log_volume_eV": null, "least_direct_gap_slope_with_log_volume_eV": null, "hydrostatic_bulk_modulus_GPa": 112}, "ground_state": {"method": "r²SCAN", "program": "dft", "energy_above_hull_meV_per_atom": 31, "band_gap_eV": 1.65, "magnetic_order": "none"}, "notes_on_the_results": {"notes": ["With 2% less and more volume (steps of 0.02 in ln V), and the shape and atoms relaxed, the pressure changes by +2.31 and −2.17 GPa, which is a bulk modulus of 112 GPa. Each 1% of volume changes a by 0.36%, b by 0.07% and c by 0.56%, and the angles too.", "The r²SCAN gap changes by +26 meV when squeezed and by −36 meV when stretched. Those make no single slope. The squeezed side alone gives a dE/d ln V of −1.29 eV and the stretched side −1.81, and neither counts as a result.", "The least direct gap changes by +56 meV when squeezed and by −44 meV when stretched. Those make no single slope. The squeezed side alone gives a dE/d ln V of −2.82 eV and the stretched side −2.21, and neither counts as a result.", "Its elastic constants didn't settle whether the structure is mechanically stable, and these results are for it with its symmetry kept.", "The remaining notes are on the crystal's structure and ground state.", "The crystal lies 31 meV per atom above another structure of this formula, one from the Materials Project in space group C2/c."]}, "run_times": {"this_property": ["r²SCAN relaxation in a fixed cell, 9 runs (10 atoms, 240 k-points): from 9 s (2 steps) to 40 s (7 steps) on 16 vCPUs (Intel Xeon), summing to 3.5 min.", "r²SCAN single point with band energies, 3 runs (10 atoms): from 17 s (60 k-points, bands at 63 k-points) to 19 s (50 k-points, bands at 62 k-points) on 4 vCPUs (Intel Xeon), summing to 55 s.", "Together these used 59 vCPU-minutes."]}}